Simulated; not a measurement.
{"formula": "ZrRuZn11", "space_group": "C2/m", "property": "optical response and colour of a metal", "method": {"name": "r²SCAN", "program": "dft", "known_error": "In our tests on 21 metals, its reflectance near 633 nm missed the measured one by 4 percentage points in the median, but by 19 to 28 in copper, TiN and AuAl₂, and in an earlier test by 38 in VN."}, "notes": ["The spectrum is that of independent particles, without local fields or spin–orbit coupling. The free electrons' damping isn't calculated, but taken as 0.1 eV. The transitions between bands are smeared by 0.1 eV, and their lifetimes, which would smooth peaks and dips, are left out.", "A reflectance is a flat surface's at normal incidence, and the colour is that of its mirror reflection in daylight. They and ε are means over polarisations. The film is free-standing and has that mean ε, and the sunlight is AM1.5G. The sphere is far smaller than the wavelength, and a value for a range is a mean over photon energy. The dip is the lowest clear local minimum from 390 to 750 nm, and its place is only rough.", "The lowest plasmon is taken as the first energy at which ε₁ rises through zero with an ε₂ under 2, or under 5 if that zero is sharp. The strongest peak of energy loss can lie far higher. Over 8 eV ε₁ often grazes zero, so the plasmon can be many eV wide, and another zero could have counted. Its energy hasn't been tested against measurement."], "structure": {"cell": {"a": 5.083, "b": 12.431, "c": 6.503, "beta": 111.53}, "sites": [["Zr", "2a", 0, 0, 0], ["Ru", "2c", 0, 0, 0.5], ["Zn", "2d", 0, 0.5, 0.5], ["Zn", "4e", 0.25, 0.25, 0], ["Zn", "8j", 0.1059, 0.3935, 0.2121], ["Zn", "8j", 0.1569, 0.173, 0.3528]], "relaxed_in": "r²SCAN", "starting_structure": "a calculated one from the Alexandria database"}, "values": {"unscreened_plasma_energy_of_free_electrons_eV": 3.81, "least_unscreened_plasma_energy_over_polarisations_eV": 3.44, "polarisation_of_plasmon_and_onset": "in the direction in which the crystal conducts best", "lowest_plasmon_eV": 13.71, "interband_onset_eV": null, "reflectance_percent": {"450 nm": 52, "550 nm": 55, "633 nm": 57, "650 nm": 57}, "permittivity_at_633_nm": {"ε1": -1.9, "ε2": 22}, "dip_in_reflectance": {"wavelength_nm": 440, "reflectance_percent": 52}, "interband_ε2": {"0.5 eV": 87, "0.75 eV": 63, "1 eV": 45, "1.25 eV": 36, "1.5 eV": 25, "2 eV": 21, "3 eV": 18, "5 eV": 9.3}, "plasmonic_quality_−ε1/ε2_at_633_nm": 0.08, "colour_CIELAB": {"L*": 79, "a*": 1, "b*": 2, "C*": 3}, "sunlight_absorbed_by_an_opaque_piece_percent": 39, "daylight_through_a_10_nm_film_percent": 22, "width_of_hyperbolic_range_eV": 0.0, "absorption_of_a_small_sphere_in_water_um2_per_um3": {"400 to 700 nm": 13, "700 to 1350 nm": 4.8}, "mean_interband_ε2_from_800_to_2500_nm": 49}, "ground_state": {"method": "r²SCAN", "program": "dft", "energy_above_hull_meV_per_atom": 75, "magnetic_order": "none"}, "notes_on_the_results": {"notes": ["The free electrons' plasma energy is 3.81 eV (4.4 nearly perpendicular to the bc plane, 3.5 at 4° from c and 3.4 along b). The plasmon is given for light polarised in the direction in which the crystal conducts best. With the transitions between bands, the lowest plasmon lies at 13.71 eV, where that polarisation's ε₁ rises through zero and ε₂, with the free electrons' part, is 0.89.", "For light polarised in the direction in which the crystal conducts best, the ε₂ of the transitions between bands is already over 1 at 0.3 eV, the lowest energy that is looked at, so no onset is given. A clear window, in which it stays under 1 just above the plasmon, is looked for only where the plasmon lies under 5 eV.", "At 633 nm, by axis, ε is −5.9 + 22i at 23° from c, −2.3 + 25i at 44° from a and 2.6 + 20i along b. Depending on the polarisation, the reflectance runs from 52 to 61%, a contrast of 9 points.", "The absorption of a small sphere of it in water has no strong, clear peak between 0.5 and 5 eV, but rises to 51 μm² per μm³ by 5 eV. The sphere's plasmon needs ε₁ near −3.5 and a small ε₂.", "From 1.66 eV to 3.28 eV, ε₁ is negative for one polarisation and positive for another. But to count as hyperbolic it has to be larger in size than ε₂ in both, and no such range is 0.05 eV wide. Within that stretch it comes nearest at 2.08 eV, where ε is −4.5 + 21i nearly perpendicular to the ab plane and 3.8 + 21i along b."]}, "run_times": {"this_property": ["r²SCAN single point with independent-particle optics (13 atoms, 375 k-points, 150 bands, k·p interpolation between the k-points): 76 s on 16 vCPUs (Intel Xeon)."]}}